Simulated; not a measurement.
{"formula": "Sc3FeC4", "space_group": "Immm", "property": "phonon-limited electrical resistivity", "method": {"name": "An attempt at harmonic phonons and their coupling to each spin's electrons by linear response in PBEsol, without spin–orbit coupling, and then at the Boltzmann equation with the spins held as they came out, whose result our own script scales to the converged plasma energies", "program": "dft"}, "notes": ["Magnons and disorder of the spins are left out. They add to the resistivity and mix the two spins' currents, the more so the nearer the ordering temperature is, which isn't calculated here.", "These numbers are for spins that are held in order, which can itself make directions differ. If the real crystal orders only below 300 K, or not at all, then at 300 K its current isn't polarised, and any disordered moments may scatter more than the phonons do.", "It's in PBEsol since the DFT code's linear response in r²SCAN doesn't take magnets.", "The remaining notes are on the crystal's structure and ground state.", "r²SCAN can give a metal moments that are too large, or that the real one lacks, and can choose the wrong order."], "caution": "Some of these results are doubtful; see the notes after them.", "structure": {"cell": {"a": 3.429, "b": 4.368, "c": 11.973}, "sites": [["Sc", "2a", 0, 0, 0], ["Sc", "4j", 0.5, 0, 0.3114], ["Fe", "2c", 0.5, 0.5, 0], ["C", "8l", 0, 0.334, 0.3758]], "relaxed_in": "r²SCAN", "starting_structure": "a measured one from the Crystallography Open Database"}, "values": {"resistivity_300K_microohm_cm": null}, "ground_state": {"method": "r²SCAN", "program": "dft", "energy_above_hull_meV_per_atom": 0, "magnetic_order": "ferrimagnetic"}, "notes_on_the_results": {"notes": ["No value is given. PBEsol loses or turns 69% of its moments, so the response would be of another state than the ground state's. Either state may be the real one.", "The run's numbers follow all the same. They may be far off.", "The DFT code relaxed the crystal again in PBEsol, starting from the ground state's magnetic order, where its volume is 3.7% smaller. The moments within its atoms' spheres are 68% below the ground state's, and its net moment is 0.00 μB per formula unit, against the ground state's 0.50. Linear response gave its harmonic phonons and their coupling to each spin's electrons, on a mesh that stands for a supercell 12 Å wide.", "With the spins held as they came out, the Boltzmann equation gives a perfect crystal 38.2 μΩ cm from phonons at 300 K, as the inverse of its mean conductivity. Its principal values are 19.3, 67.0 and 85.4. The mean free path, weighted by the current, is 6.38 nm.", "Carriers, in PBEsol: those of each spin have a plasma energy of 2.17 eV and 0.15 states per eV per atom, with λ = 0.39 and λ_tr = 0.42. λ_tr counts each collision by how much it turns the current.", "The two spins conduct alike along every direction, so the current isn't polarised.", "By Drude's formula, the resistivity is scaled from the plasma energies on the Fermi surface's mesh to the converged ones. On half as many points along each axis of that mesh, it differs by up to 7%. For any spin that carries much of the current, the full mesh's density of states is within 3% of the converged one. The phonons' own mesh wasn't refined. At q = (0, 0, 1), q = (0, 0.25, −0.25), q = (0.5, 0, 0.5) and q = (0.5, 0.25, 0.25) in the reciprocal axes of the cell that is given, where a distortion would double the magnetic cell, the phonons are merely interpolated, so an instability there could be missed.", "The remaining notes are on the crystal's structure and ground state.", "In its magnetic order, a distortion shifts atoms by up to 0.02 Å, which is averaged out in the structure that is given."], "on_the_method": {"known_error": "It leaves out magnons and disorder of the spins, and in our tests it gave 0.24 to 0.79 times the measured resistivities of seven magnets that are ordered at 300 K, and Fe's current a polarisation of 21%, against 77% measured in a film (arXiv:2412.20531). Those runs had passed the checks that this one failed."}}, "run_times": {"this_property": ["PBEsol single point (16 atoms, 60 k-points, spin-polarised): 16 s on 4 vCPUs (AMD EPYC).", "PBEsol single point (16 atoms, 576 k-points, spin-polarised): 24 s on 16 vCPUs (AMD EPYC).", "PBEsol relaxation (16 atoms, 225 k-points, spin-polarised, 6 steps): 21 s on 16 vCPUs (AMD EPYC).", "PBEsol DFPT electron–phonon coupling with its ground state and Boltzmann resistivity (16 atoms, 270 k-points, 10-point q-mesh, 5,120-point fine k- and q-mesh, spin-polarised): 3.4 h on 60 vCPUs (Intel Xeon).", "Together these used 205 vCPU-hours."]}}